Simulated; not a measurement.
{"formula": "CsLi2SbS4", "space_group": "I-42m", "property": "band gap", "method": {"name": "HSE06, without phonons or spin–orbit coupling, but for the values that name the coupling", "program": "dft", "known_error": "In our tests on 150 semiconductors to which it gave 1 to 4 eV, HSE06 missed the measured gap by 0.3 eV on average, and was up to about 1 eV too narrow in ionic ones."}, "notes": ["The change that spin–orbit coupling makes to the gap is from HSE06 made self-consistent with it.", "In our tests on 16 gaps under 4 eV, HSE06 with the coupling was 0.2 eV narrower than measured on average, and it can be 1 eV narrower in an ionic crystal.", "Coordinates of k are in the reciprocal axes of the conventional cell."], "values": {"band_gap_eV": 3.28, "gap_type": "indirect", "valence_top_at": "Γ", "conduction_bottom_at": "zone-boundary point k = (0, 0, 1)", "least_direct_gap_eV": 3.37, "least_direct_gap_at": "zone-boundary point k = (0, 0, 1)", "band_gap_with_spin_orbit_eV": 3.22, "least_direct_gap_with_spin_orbit_eV": 3.36}, "structure": {"cell": {"a": 6.896, "c": 8.846}, "sites": [["Cs", "2a", 0, 0, 0], ["Li", "4d", 0, 0.5, 0.25], ["Sb", "2b", 0, 0, 0.5], ["S", "8i", 0.1929, 0.1929, 0.3419]], "relaxed_in": "r²SCAN+rVV10", "starting_structure": "a calculated one from the Alexandria database"}, "ground_state": {"method": "r²SCAN+rVV10", "program": "dft", "energy_above_hull_meV_per_atom": 50, "band_gap_eV": 2.5, "band_gap_with_spin_orbit_eV": 2.47, "magnetic_order": "none"}, "run_times": {"this_property": ["HSE06 single point with band energies (8 atoms, 75 k-points, bands at 4 k-points): 21 s on 16 vCPUs (Intel Xeon).", "HSE06 single point (8 atoms, 16 k-points): 4 s on 16 vCPUs (AMD EPYC).", "HSE06+SOC single point (8 atoms, 16 k-points): 26 s on 16 vCPUs (Intel Xeon).", "Together these used 14 vCPU-minutes."]}}